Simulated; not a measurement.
{"formula": "Y3Cu4Zn2", "space_group": "C2/m", "property": "relaxed structure and formation energy", "method": {"name": "r²SCAN", "program": "dft", "known_error": "On alloys and other crystals with few anions or none in our tests, it missed measured formation enthalpies by 0.05 eV per atom and volumes by 1.5% on average. Its competing phases and elements may have used any of our builds. Put on one zero, their energies agreed within 0.13 meV per atom in nine of ten, but about one magnetic run in fifty ended in another state."}, "notes": ["A learned potential took the relaxation's first steps, and DFT finished it. No distortion of lower symmetry was looked for, except any that an order of spins or orbitals brings, so the crystal may be unstable against one.", "The hull is built from a list of measured and predicted phases of these elements, in the same method. Most of those were relaxed by a learned potential and then loosely by DFT, which in a few left the potential's cell as it was.", "In our tests the cohesive energies of 22 transition metals missed by 0.4 eV per atom on average, and a compound carries its elements' errors in proportion.", "The states at the Fermi level are averaged over about 0.1 eV.", "A label such as Y1 counts that element's sites, in the structure's order.", "The formation energy is relative to hcp Y (ferromagnetic in r²SCAN, unlike the real metal; the moments lower that metal by about 40 meV per Y atom), fcc Cu and hcp Zn."], "structure": {"cell": {"a": 10.395, "b": 4.255, "c": 8.167, "beta": 110.46}, "sites": [["Y", "2a", 0, 0, 0], ["Y", "4i", 0.3419, 0, 0.3241], ["Cu", "4i", 0.066, 0, 0.3993], ["Cu", "4i", 0.2765, 0, 0.9432], ["Zn", "4i", 0.3751, 0, 0.7093]], "relaxed_in": "r²SCAN", "before_relaxation": {"source": "a calculated one from the Alexandria database", "space_group": "C2/m", "cell": {"a": 10.314, "b": 4.309, "c": 8.363, "beta": 112.89}, "sites": [["Y", "2a", 0, 0, 0], ["Y", "4i", 0.352, 0, 0.3127], ["Cu", "4i", 0.0788, 0, 0.4127], ["Cu", "4i", 0.2745, 0, 0.939], ["Zn", "4i", 0.3549, 0, 0.6896]]}}, "values": {"formation_energy_eV_per_atom": -0.292, "energy_above_hull_meV_per_atom": 22, "cohesive_energy_eV_per_atom": 3.72, "band_gap_eV": 0.0, "states_at_fermi_level_per_eV_per_atom": 0.75, "unenhanced_sommerfeld_coefficient_mJ_per_K2_per_mol_of_atoms": 1.77, "density_g_per_cm3": 6.39, "volume_Å3_per_atom": 18.8, "magnetic_order": "none", "dimensions_of_bonding": 3, "is_polar": false, "nearest_neighbours_Å": {"Cu–Cu": 2.46, "Cu–Zn": 2.46, "Y–Cu": 2.94}, "neighbours": {"Y1": "8 Cu (4 at 3.06, 2 at 3.07 and 2 at 3.09 Å), 4 Zn at 3.11 Å and 2 Y at 3.61 Å", "Y2": "8 Cu at 2.94 to 3.14 Å, 4 Zn (3 at 3.04 and 1 at 3.05 Å) and 2 Y at 3.53 and 3.61 Å", "Cu1": "2 Zn at 2.46 Å, 1 Cu at 2.48 Å and 6 Y at 3.01 to 3.14 Å", "Cu2": "2 Cu at 2.46 Å, 1 Zn at 2.46 Å and 6 Y at 2.94 to 3.07 Å", "Zn": "3 Cu at 2.46 Å and 6 Y (3 at 3.04, 1 at 3.05 and 2 at 3.11 Å)"}, "lowest_mixture_of_other_formulas": [{"formula": "YCu2", "space_group": "Imma", "share_of_atoms": 0.667, "formation_energy_eV_per_atom": -0.244, "structure_is_from": "the Materials Project"}, {"formula": "YZn2", "space_group": "Imma", "share_of_atoms": 0.333, "formation_energy_eV_per_atom": -0.453, "structure_is_by_analogy": true}], "energy_above_that_mixture_meV_per_atom": 22}, "notes_on_the_results": {"notes": ["Another structure of this formula, one built by analogy with a form of Y₃Au₄Zn₂, in space group Amm2, lies 3 meV per atom above the crystal, which counts as a tie, and its volume is about 3% smaller.", "No lower state came from starting with parallel or opposed spins."]}, "run_times": {"relaxation_and_ground_state": ["The learned potential PET-MAD, first guess at the structure, which DFT may not use (9 atoms): 11 s on 4 vCPUs (Intel Xeon).", "r²SCAN single point, 3 runs (9 atoms): from 12 s (192 k-points, light settings) to 45 s (240 k-points, light settings) on 4 vCPUs, summing to 72 s.", "r²SCAN single point, 9 runs: from 8 s (9 atoms, 192 k-points, spin-polarised, light settings) to 21 s (18 atoms, 96 k-points, spin-polarised, light settings) on 16 vCPUs (AMD EPYC), summing to 2.0 min.", "r²SCAN relaxation (9 atoms, 240 k-points, 8 steps): 18 s on 16 vCPUs (AMD EPYC).", "r²SCAN single point with band energies (9 atoms, 288 k-points, bands at 390 k-points): 15 s on 16 vCPUs (AMD EPYC).", "Together these used 46 vCPU-minutes."]}}